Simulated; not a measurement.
{"formula": "YCoRu2Ga4", "space_group": "R-3m", "property": "plasma frequency and Fermi velocity", "method": {"name": "r²SCAN", "program": "The DFT code and BoltzTraP2 26.3.1", "known_error": "In our tests on 28 metals, its plasma frequencies missed the measured ones by 13% in the median and were mostly too high, most of all in the magnets Fe and FeSn, at 1.7 and 2.6 times the measured."}, "notes": ["BoltzTraP2 interpolated the bands from 4576 irreducible k-points. The sums over the Fermi surface are at 300 K, without spin–orbit coupling, averaged over magnetic domains. The plasma frequency is Drude's, unscreened. All electrons are taken to have one mean free path λ, which isn't calculated. Correlations that make electrons heavier are left out.", "These are the figures of the magnetic order that is given, and can change much with that order.", "The remaining notes are on the crystal's structure and ground state.", "r²SCAN puts the magnetic metals Cr, Fe and Co too low in energy beside many of their compounds, so one that has been made can seem unstable, most of all where that element is among its competing phases."], "caution": "The crystal's structure or ground state is in some doubt; see the notes after the results.", "values": {"plasma_frequency_eV": 3.38, "rms_fermi_velocity_1e5_m_per_s": 3.77, "resistivity_times_mean_free_path_1e-16_ohm_m2": 18.6, "lowest_plasma_frequency_eV": 1.7, "highest_plasma_frequency_eV": 3.96, "resistivity_times_mean_free_path_along_best_axis_1e-16_ohm_m2": 14.3, "resistivity_times_mean_free_path_along_worst_axis_1e-16_ohm_m2": 45.3}, "structure": {"cell": {"a": 4.166, "c": 25.15}, "sites": [["Y", "3a", 0, 0, 0], ["Co", "3b", 0, 0, 0.5], ["Ru", "6c", 0, 0, 0.2363], ["Ga", "6c", 0, 0, 0.1338], ["Ga", "6c", 0, 0, 0.4033]], "relaxed_in": "r²SCAN", "starting_structure": "a calculated one from the Alexandria database"}, "ground_state": {"method": "r²SCAN", "program": "dft", "energy_above_hull_meV_per_atom": 110, "magnetic_order": "antiferromagnetic"}, "notes_on_the_results": {"notes": ["The plasma frequency is 3.96 eV in the ab plane and 1.70 along c, with a root mean square of 3.38. On their own k-mesh, these sums have 0.48 states per eV and atom at the Fermi level.", "The resistivity times λ is 14.3 × 10⁻¹⁶ Ω m² in the ab plane and 45.3 along c, with a harmonic mean of 18.6.", "The remaining notes are on the crystal's structure and ground state.", "Only some starts reach its moments, and DFT often gives such a metal moments that the real one lacks, so this one's may not be real."]}, "run_times": {"this_property": ["r²SCAN single point with band energies, 20 runs (16 atoms, 400 k-points, spin-polarised): from 58 s (bands at 84 k-points) to 2.0 min (bands at 509 k-points) on 16 vCPUs (AMD EPYC), summing to 31 min.", "BoltzTraP2, band interpolation and Boltzmann transport, 4 runs (16 atoms, 18 bands): from 6 s (84 irreducible k-points) to 18 s (1,661 irreducible k-points) on 4 vCPUs (AMD EPYC), summing to 38 s.", "BoltzTraP2, band interpolation and Boltzmann transport (16 atoms, 18 bands, 4,576 irreducible k-points): 55 s on 32 vCPUs (Intel Xeon).", "Together these used 8.8 vCPU-hours."]}}